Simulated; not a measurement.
{"formula": "Na3Dy2SbTe6", "space_group": "C2/m", "property": "band gap", "method": {"name": "HSE06, without phonons or spin–orbit coupling, but for the values that name the coupling", "program": "our DFT code", "known_error": "In our tests on six semiconductors with 4f electrons in the core, HSE06's gap was narrower than the measured one, mostly an edge of absorption, by 0.35 eV on average and by up to 0.6."}, "notes": ["HSE06's band edges were sought on its k-mesh, at points where the ground state's bands lie at or near their edges, and where its own levels pointed to a narrower gap. So a place that symmetry doesn't fix is usually taken from those bands, and is only rough.", "Real 4f levels can lie within the gap, and absorb light below it.", "Coordinates of k are in the reciprocal axes of the conventional cell.", "The remaining notes are on the crystal's structure and ground state.", "Dy is calculated as trivalent, with its 4f electrons held in the core, so their moment and levels are left out. Its PAW file is pslibrary's, regenerated with an added f projector that was set by agreement with VASP.", "The ground state's values with spin–orbit coupling are our DFT code's without it, plus the changes that VASP finds in r²SCAN, since our DFT code can't add it with our PAW files that hold 4f electrons in the core."], "caution": "The crystal's structure or ground state is in some doubt; see the notes after the results.", "structure": {"cell": {"a": 7.621, "b": 13.198, "c": 7.831, "beta": 108.9}, "sites": [["Na", "2a", 0, 0, 0], ["Na", "4g", 0, 0.3364, 0], ["Dy", "4h", 0, 0.167, 0.5], ["Sb", "2d", 0, 0.5, 0.5], ["Te", "4i", 0.2454, 0, 0.7327], ["Te", "8j", 0.244, 0.3342, 0.7344]], "relaxed_in": "r²SCAN+rVV10", "starting_structure": "a calculated one from the Alexandria database"}, "values": {"band_gap_eV": 2.29, "gap_type": "indirect", "valence_top_at": "near k = (0.2, 0.23, 0.14)", "conduction_bottom_at": "zone-boundary point k = (0, 1, 0)", "least_direct_gap_eV": 2.41, "least_direct_gap_at": "near k = (0.25, 0, 0.33)", "band_gap_with_spin_orbit_eV": 2.18, "least_direct_gap_with_spin_orbit_eV": 2.24}, "ground_state": {"method": "r²SCAN+rVV10", "program": "our DFT code", "energy_above_hull_meV_per_atom": 4, "band_gap_eV": 1.98, "band_gap_with_spin_orbit_eV": 1.87, "magnetic_order_without_4f_moments": "none"}, "notes_on_the_results": {"notes": ["The gap with spin–orbit coupling is HSE06's, less the 0.11 eV that the coupling takes from the gap in VASP's r²SCAN on this structure. That is only an estimate, and may be too wide, since VASP's band edges weren't searched for. The least direct gap with it is estimated in the same way. The coupling can't be added in our DFT code, since our PAW files with 4f electrons in the core are only scalar-relativistic.", "The remaining notes are on the crystal's structure and ground state.", "The ground state's band edges weren't searched for again with spin–orbit coupling, so its gap with that may be too wide."]}, "run_times": {"this_property": ["Our DFT code, HSE06 single point with band energies (12 atoms, 3×3×3 k-mesh, bands at 10 k-points): 4.3 min on 16 vCPUs (Intel Xeon)."]}}